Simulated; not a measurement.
{"formula": "K3Tb(PO4)2", "space_group": "P2_1/m", "property": "relaxed structure and formation energy", "method": {"name": "r²SCAN", "program": "our DFT code", "known_error": "On compounds of trivalent lanthanides with 4f in the core in our tests, it missed measured volumes by 1.5% and five formation enthalpies by 0.1 eV per atom on average. Its competing phases and elements may have used any of our builds. Put on one zero, their energies agreed within 0.13 meV per atom in nine of ten, but about one magnetic run in fifty ended in another state."}, "notes": ["A learned potential took the relaxation's first steps, and DFT finished it. No distortion of lower symmetry was looked for, except any that an order of spins or orbitals brings, so the crystal may be unstable against one.", "The hull is built from a list of measured and predicted phases of these elements, in the same method. Most of those were relaxed by a learned potential and then loosely by DFT, which in a few left the potential's cell as it was.", "A label such as K1 counts that element's sites, in the structure's order.", "The formation energy is relative to bcc K, hcp Tb (taken without spin, though weak 5d moments would lower that metal by about 20 meV per atom in r²SCAN with 4f frozen), black P (measured enthalpies usually start from red P or else from white P, which lies higher) and O₂ molecules.", "Our list of phases has no other structure of this formula, so none was compared.", "Tb is calculated as trivalent, with its 4f electrons held in the core, so their moment and levels are left out. Its PAW file is pslibrary's, regenerated with an added f projector that was set by agreement with VASP.", "Holding 4f in the core leaves false steps in formation energy from one lanthanide to the next. In our tests against measurement, and relative to La₂O₃, the sesquioxides in plain r²SCAN are bound too weakly by 0.4 eV for each Pr, 0.25 for Nd and 0.1 for Sm, and too strongly by up to 0.1 for Tb to Er and 0.2 for Tm. Gd's and Lu's, with 4f in the valence, are 0.15 and 0.2 too weak on that scale. The steps are smaller in alloys. The energy above the hull mostly cancels these steps. A frozen 4f shell overstates the lanthanides' contraction. In our r²SCAN tests against measured cells, insulators' volumes were typically 2% too large with Pr or Nd and 1 to 2% too small with Dy to Tm, against 0.5% too large with Y, La or Lu. Tb's filled 4f level can really lie above the anions' bands, and narrow the gap greatly. Tb₂O₃'s measured optical gap is 3.8 eV (quoted by Gillen et al., arXiv:1208.0503), while in our test HSE06 gave 5.1 with Tb's 4f shell frozen.", "The gap in r²SCAN is usually too narrow, unless a real 4f level lies inside it."], "values": {"formation_energy_eV_per_atom": -2.832, "energy_above_hull_meV_per_atom": 0, "band_gap_eV": 5.92, "gap_is_direct": false, "least_direct_gap_eV": 5.99, "density_g_per_cm3": 3.98, "volume_Å3_per_atom": 13.89, "magnetic_order_without_4f_moments": "none", "dimensions_of_bonding": 3, "is_polar": false, "nearest_neighbours_Å": {"P–O": 1.53, "Tb–O": 2.26, "K–O": 2.59}, "neighbours": {"K1": "9 O at 2.68 to 2.99 Å", "K2": "10 O at 2.68 to 3.08 Å", "K3": "11 O at 2.59 to 3.23 Å", "Tb": "7 O at 2.26 to 2.49 Å [2 more O at 3.22 Å]", "P1 and P2": "4 O at 1.53 to 1.55 Å", "O1, O3, O5 and O6": "1 P at 1.55 Å, 1 Tb at 2.26 to 2.49 Å and 4 K at 2.68 to 3.23 Å", "O2": "1 P at 1.54 Å, 1 Tb at 2.38 Å and 1 K at 2.59 Å", "O4": "1 P at 1.53 Å and 5 K at 2.68 to 2.96 Å"}, "shortest_distances_of_other_pairs_Å": {"K–P": 3.18, "K–K": 3.37, "K–Tb": 3.72}, "lowest_mixture_of_other_formulas": [{"formula": "K3PO4", "space_group": "Pnma", "share_of_atoms": 0.571, "formation_energy_eV_per_atom": -2.393, "structure_is_from": "the Materials Project"}, {"formula": "TbPO4", "space_group": "I4_1/amd", "share_of_atoms": 0.429, "formation_energy_eV_per_atom": -3.314, "structure_is_from": "the Materials Project"}], "energy_above_that_mixture_meV_per_atom": -44}, "measured": ["Measured at an unlisted temperature: a = 7.413 Å, b = 5.597 Å, c = 9.458 Å and β = 90.65° (Chornii et al., Dalton Transactions, 2024; COD 7716927). The relaxed volume is 0.9% smaller. In the measured cell, the relaxed fractional coordinates put every atom within 0.03 Å of its measured place.", "Measured: volume 14.01 Å³/atom (293 K, diffraction)."], "structure": {"cell": {"a": 7.377, "b": 5.62, "c": 9.381, "beta": 90.78}, "sites": [["K", "2e", 0.0052, 0.25, 0.1906], ["K", "2e", 0.2983, 0.25, 0.9185], ["K", "2e", 0.8649, 0.25, 0.5898], ["Tb", "2e", 0.5064, 0.25, 0.2899], ["P", "2e", 0.3133, 0.25, 0.5732], ["P", "2e", 0.73, 0.25, 0.9108], ["O", "2e", 0.2177, 0.25, 0.4252], ["O", "2e", 0.5175, 0.25, 0.5431], ["O", "2e", 0.6723, 0.25, 0.0687], ["O", "2e", 0.9359, 0.25, 0.8978], ["O", "4f", 0.2602, 0.026, 0.6587], ["O", "4f", 0.3489, 0.5262, 0.1641]], "relaxed_in": "r²SCAN", "before_relaxation": {"source": "a measured one from the Crystallography Open Database", "space_group": "P2_1/m", "cell": {"a": 7.413, "b": 5.597, "c": 9.458, "beta": 90.65}, "sites": [["K", "2e", 0.0037, 0.25, 0.1929], ["K", "2e", 0.2951, 0.25, 0.9188], ["K", "2e", 0.8643, 0.25, 0.5897], ["Tb", "2e", 0.5069, 0.25, 0.2886], ["P", "2e", 0.31, 0.25, 0.5735], ["P", "2e", 0.7288, 0.25, 0.9114], ["O", "2e", 0.2182, 0.25, 0.427], ["O", "2e", 0.5145, 0.25, 0.5426], ["O", "2e", 0.6724, 0.25, 0.0676], ["O", "2e", 0.9337, 0.25, 0.898], ["O", "4f", 0.259, 0.0264, 0.6571], ["O", "4f", 0.3486, 0.5256, 0.1634]]}}, "notes_on_the_results": {"notes": ["Through its 7 O, Tb shares an edge with 1 P, and corners with 5 P. Through its 4 O, P1 shares an edge with 1 Tb, and corners with 2 Tb. Through its 4 O, P2 shares corners with 3 Tb. That count leaves out K.", "The relaxed crystal is itself among the listed phases, and the Materials Project or the COD lists a sample in its space group.", "No moments survive from a start with parallel spins.", "The band gap is indirect, from a point near k = (0, 0.44, 0.5) to Γ. The least direct gap lies at Γ. Here k is in the reciprocal axes of the conventional cell."]}, "run_times": {"relaxation_and_ground_state": ["The learned potential PET-OMat, first guess at the structure, which DFT may not use (28 atoms): 13 s on 4 vCPUs (AMD EPYC).", "Our DFT code, r²SCAN single point, 2 runs (28 atoms): 12 s (24 k-points, spin-polarised) and 13 s (96 k-points) on 16 vCPUs (AMD EPYC).", "Our DFT code, r²SCAN relaxation (28 atoms, 24 k-points, 6 steps): 14 s on 16 vCPUs (AMD EPYC).", "Our DFT code, r²SCAN single point with band energies, 3 runs (28 atoms, 24 k-points): from 9 s (bands at 27 k-points) to 15 s (bands at 66 k-points) on 16 vCPUs (AMD EPYC), summing to 37 s.", "Together these used 21 vCPU-minutes."]}}